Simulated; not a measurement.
{"formula": "Cu2NiSe4", "space_group": "P-1", "property": "relaxed structure and formation energy", "method": {"name": "r²SCAN", "program": "dft", "known_error": "On magnetic metals in our tests, it missed measured formation enthalpies by 0.08 eV per atom and volumes by 2% on average. Its competing phases and elements may have used any of our builds. Put on one zero, their energies agreed within 0.13 meV per atom in nine of ten, but about one magnetic run in fifty ended in another state."}, "notes": ["DFT took every step of the relaxation. No distortion of lower symmetry was looked for, except any that an order of spins or orbitals brings, so the crystal may be unstable against one.", "The hull is built from a list of measured and predicted phases of these elements, in the same method. Most of those were relaxed by a learned potential and then loosely by DFT, which in a few left the potential's cell as it was.", "In our tests the cohesive energies of 22 transition metals missed by 0.4 eV per atom on average, and a compound carries its elements' errors in proportion.", "The states at the Fermi level are averaged over about 0.1 eV.", "A label such as Se1 counts that element's sites, in the structure's order.", "The formation energy is relative to fcc Cu, ferromagnetic fcc Ni and trigonal Se.", "Our list of phases has no other structure of this formula, so none was compared.", "Without a U, r²SCAN can turn an insulating sulfide or selenide with moments into a metal, as r²SCAN did GaV₄S₈ in our tests, though most such metals had no gap in HSE06 either.", "r²SCAN can give a metal moments that are too large, or that the real one lacks, and can choose the wrong order."], "caution": "Some of these results are doubtful; see the notes after them.", "structure": {"cell": {"a": 3.841, "b": 5.999, "c": 6.084, "alpha": 66.37, "beta": 84.37, "gamma": 78.08}, "sites": [["Cu", "2i", 0.3986, 0.4231, 0.332], ["Ni", "1a", 0, 0, 0], ["Se", "2i", 0.0543, 0.7887, 0.4339], ["Se", "2i", 0.4246, 0.254, 0.023]], "relaxed_in": "r²SCAN", "before_relaxation": {"source": "a calculated one from the Alexandria database", "space_group": "P-1", "cell": {"a": 3.887, "b": 6.002, "c": 6.063, "alpha": 67.07, "beta": 84.82, "gamma": 78.97}, "sites": [["Cu", "2i", 0.414, 0.4118, 0.3407], ["Ni", "1a", 0, 0, 0], ["Se", "2i", 0.0454, 0.8005, 0.4305], ["Se", "2i", 0.4331, 0.2545, 0.0169]]}}, "values": {"formation_energy_eV_per_atom": -0.191, "energy_above_hull_meV_per_atom": 64, "cohesive_energy_eV_per_atom": 3.41, "band_gap_eV": 0.0, "states_at_fermi_level_per_eV_per_atom": 0.49, "unenhanced_sommerfeld_coefficient_mJ_per_K2_per_mol_of_atoms": 1.16, "density_g_per_cm3": 6.63, "volume_Å3_per_atom": 17.95, "magnetic_order": "ferromagnetic", "kind_of_order_is_decided_in_this_method": false, "net_moment_μB_per_formula_unit": 0.59, "dimensions_of_bonding": 3, "is_polar": false, "nearest_neighbours_Å": {"Cu–Se": 2.38, "Ni–Se": 2.44}, "neighbours": {"Cu": "5 Se at 2.38 to 2.58 Å and 1 Cu at 2.79 Å", "Ni": "6 Se (4 at 2.44 and 2 at 2.50 Å) [NiSe₆ octahedron, angles 78 to 102°]", "Se1": "3 Cu (1 at 2.38, 1 at 2.47 and 1 at 2.58 Å) and 1 Ni at 2.44 Å", "Se2": "2 Cu at 2.40 and 2.45 Å and 2 Ni at 2.44 and 2.50 Å"}, "shortest_distances_of_other_pairs_Å": {"Cu–Ni": 3.35, "Ni–Ni": 3.84}, "lowest_mixture_of_other_formulas": [{"formula": "CuNi2Se4", "space_group": "Fd-3m", "share_of_atoms": 0.5, "formation_energy_eV_per_atom": -0.337, "structure_is_from": "Alexandria"}, {"formula": "CuSe", "space_group": "P-3m1", "share_of_atoms": 0.429, "formation_energy_eV_per_atom": -0.203, "structure_is_from": "our own calculations"}, {"formula": "Se", "share_of_atoms": 0.071}], "energy_above_that_mixture_meV_per_atom": 64, "lower_form_from_a_second_start": {"space_group": "P2/m", "cell": {"a": 5.966, "b": 3.768, "c": 6.456, "beta": 115.36}, "sites": [["Cu", "2m", 0.3229, 0, 0.6344], ["Ni", "1b", 0, 0.5, 0], ["Se", "2m", 0.0203, 0, 0.2543], ["Se", "2n", 0.4449, 0.5, 0.1628]]}}, "notes_on_the_results": {"notes": ["Through its 5 Se, Cu shares edges with 3 Cu and 1 Ni, and corners with 2 Cu (Cu–Se–Cu 105°) and 5 Ni. Through its 6 Se, Ni shares edges with 2 Cu and 2 Ni, and corners with 10 Cu.", "Started from a learned potential's guess instead, DFT relaxes the crystal into another form, with space group P2/m and 18.74 Å³ per atom, which is 22 meV per atom lower, and which the energy above the hull doesn't count. That form is ferromagnetic, with moments of up to 0.49 μB within atomic spheres.", "Neighbours in that form: Cu has 4 Se (1 at 2.34, 2 at 2.37 and 1 at 2.44 Å) [CuSe₄, with angles of 87, 102, 105 and 126°]. Ni has 6 Se (2 at 2.40 and 4 at 2.47 Å) [NiSe₆ octahedron, angles 80 to 100°]. Se1 has 2 Cu at 2.34 and 2.44 Å and 2 Ni at 2.47 Å. Se2 has 2 Cu at 2.37 Å, 1 Ni at 2.40 Å and 1 Se at 2.46 Å. The shortest Cu–Cu distance is 3.26 Å and Ni–Ni 3.77 Å.", "The other values and the later notes are of the crystal, and not of that form.", "The magnetic order is undecided, since the lowest states are too close to rank with confidence."]}, "run_times": {"relaxation_and_ground_state": ["The learned potential PET-OMat, first guess at the structure, which DFT may not use (7 atoms): 10 s on 4 vCPUs (AMD EPYC).", "r²SCAN single point, 3 runs (7 atoms): from 13 s (72 k-points, spin-polarised) to 21 s (360 k-points, light settings) on 4 vCPUs (AMD EPYC), summing to 51 s.", "r²SCAN single point, 32 runs: from 8 s (7 atoms, 360 k-points, light settings) to 1.8 min (28 atoms, 192 k-points, spin-polarised) on 16 vCPUs (AMD EPYC), summing to 19 min.", "r²SCAN relaxation, 19 runs: from 17 s (7 atoms, 300 k-points, 6 steps) to 2.9 min (14 atoms, 392 k-points, spin-polarised, 8 steps) on 16 vCPUs (AMD EPYC), summing to 20 min.", "r²SCAN single point, 3 runs (14 atoms, spin-polarised, light settings): from 71 s (189 k-points) to 4.6 min (180 k-points) on 16 vCPUs (AMD EPYC), summing to 7.5 min.", "r²SCAN single point with band energies (7 atoms, 768 k-points, bands at 898 k-points, spin-polarised): 65 s on 16 vCPUs (AMD EPYC).", "Together these used 13 vCPU-hours."]}}